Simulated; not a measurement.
{"formula": "ScHfZn", "space_group": "I4mm", "property": "electric field gradients and quadrupole couplings", "method": {"name": "r²SCAN", "program": "dft", "known_error": "In our tests on 74 crystals, 83 quadrupole couplings of various elements lay typically 10% from the measured ones, and within 25% four times in five, though small ones can be far off."}, "notes": ["The gradients are for atoms at rest. Vzz is the tensor's principal value of largest size. A coupling is the size of eQVzz/h, for the isotope's tabulated quadrupole moment Q (Stone, IAEA, INDC(NDS)-0833, 2021).", "Spin–orbit coupling is left out, which can move the gradients at and beside Hf. In our tests it moved some heavy elements' by next to nothing, and Bi's in Bi₂Se₃ by over half."], "caution": "Some of these results are doubtful; see the notes after them.", "values": {"sites": {"Sc": {"Vzz_1e21_V_per_m2": -1.06, "asymmetry": 0.0, "Vzz_axis": "along c", "isotope": "45Sc", "quadrupole_coupling_size_MHz": 5.64, "highest_NQR_line_MHz": 1.21}, "Hf": {"Vzz_1e21_V_per_m2": 4.6, "asymmetry": 0.0, "isotope": "177Hf", "quadrupole_coupling_size_MHz": 375, "highest_NQR_line_MHz": 80.3}, "Zn": {"Vzz_1e21_V_per_m2": -3.17, "asymmetry": 0.0, "isotope": "67Zn", "quadrupole_coupling_size_MHz": 9.34, "highest_NQR_line_MHz": 2.8}}}, "structure": {"cell": {"a": 3.168, "c": 11.871}, "sites": [["Sc", "2a", 0, 0, 0], ["Hf", "2a", 0, 0, 0.3149], ["Zn", "2a", 0, 0, 0.6596]], "relaxed_in": "r²SCAN", "starting_structure": "a calculated one from the Alexandria database"}, "ground_state": {"method": "r²SCAN", "program": "dft", "energy_above_hull_meV_per_atom": 75, "magnetic_order": "none"}, "notes_on_the_results": {"notes": ["At Hf and Zn, a coarser mesh of k-points may change the gradient by up to a quarter, or by 0.04 × 10²¹ V/m² where it is small."]}, "run_times": {"this_property": ["r²SCAN single point with electric field gradients (3 atoms, 18,000 k-points): 25 s on 16 vCPUs (AMD EPYC).", "r²SCAN single point with electric field gradients (3 atoms, 6,561 k-points): 28 s on 4 vCPUs (AMD EPYC).", "Together these used 8.5 vCPU-minutes."]}}